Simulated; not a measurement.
{"formula": "Ba2HfP2N6", "space_group": "R-3m", "property": "band gap under pressure", "method": {"name": "r²SCAN, from cells of slightly less and more volume with the shape and atoms relaxed, at 0 K", "program": "dft", "known_error": "In our tests of r²SCAN on nine mostly stiff crystals without moments, the gap's dE/d ln V was on average 1.0 eV from the measured one and its dE/dP 7 meV per GPa, though a soft crystal's error per GPa can be many times that."}, "notes": ["The slopes leave out spin–orbit coupling, which can change them.", "The remaining notes are on the crystal's structure and ground state.", "The gap in r²SCAN is typically 20 to 30% too narrow, by our tests."], "caution": "Some of these results are doubtful; see the notes after them.", "values": {"gap_slope_with_pressure_meV_per_GPa": -4.8, "gap_slope_with_log_volume_eV": 0.49, "least_direct_gap_slope_with_log_volume_eV": 0.49, "hydrostatic_bulk_modulus_GPa": 101}, "structure": {"cell": {"a": 5.705, "c": 17.565}, "sites": [["Ba", "6c", 0, 0, 0.2169], ["Hf", "3a", 0, 0, 0], ["P", "6c", 0, 0, 0.4084], ["N", "18h", 0.1589, 0.8411, 0.5909]], "relaxed_in": "r²SCAN", "starting_structure": "a calculated one from the Alexandria database"}, "ground_state": {"method": "r²SCAN", "program": "dft", "energy_above_hull_meV_per_atom": 96, "band_gap_eV": 1.59, "band_gap_with_spin_orbit_eV": 1.59, "magnetic_order": "none"}, "notes_on_the_results": {"notes": ["With 2% less and more volume (steps of 0.02 in ln V), and the shape and atoms relaxed, the pressure changes by +2.14 and −1.92 GPa, which is a bulk modulus of 101 GPa. Each 1% of volume changes a by 0.18% and c by 0.65%.", "The r²SCAN gap changes by −12 meV when squeezed and by +8 meV when stretched, so dE/d ln V is 0.49 eV and dE/dP is −4.8 meV per GPa.", "The gap stays direct, so the least direct gap has nearly the same slope.", "Its elastic constants didn't settle whether the structure is mechanically stable, and these results are for it with its symmetry kept.", "A slope of under 1 eV in the volume is within the method's error, so even its sign is unsure."]}, "run_times": {"this_property": ["r²SCAN relaxation in a fixed cell, 5 runs (11 atoms, 245 k-points): from 7 s (3 steps) to 11 s (5 steps) on 16 vCPUs (AMD EPYC), summing to 44 s.", "r²SCAN single point with band energies, 3 runs (11 atoms, 4×4×4 k-mesh, bands at 28 k-points): 8 to 9 s each on 4 vCPUs (Intel Xeon), summing to 25 s.", "Together these used 13 vCPU-minutes."]}}